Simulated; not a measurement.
{"formula": "Sc2Rh3In", "space_group": "P-3m1", "property": "plasma frequency and Fermi velocity", "method": {"name": "r²SCAN", "program": "The DFT code and BoltzTraP2 26.3.1", "known_error": "In our tests on 28 metals, its plasma frequencies missed the measured ones by 13% in the median and were mostly too high, most of all in the magnets Fe and FeSn, at 1.7 and 2.6 times the measured."}, "notes": ["BoltzTraP2 interpolated the bands from 2234 irreducible k-points. The sums over the Fermi surface are at 300 K, without spin–orbit coupling. The plasma frequency is Drude's, unscreened. All electrons are taken to have one mean free path λ, which isn't calculated. Correlations that make electrons heavier are left out."], "values": {"plasma_frequency_eV": 2.13, "rms_fermi_velocity_1e5_m_per_s": 3.95, "resistivity_times_mean_free_path_1e-16_ohm_m2": 45.8, "lowest_plasma_frequency_eV": 2.06, "highest_plasma_frequency_eV": 2.17, "resistivity_times_mean_free_path_along_best_axis_1e-16_ohm_m2": 43.9, "resistivity_times_mean_free_path_along_worst_axis_1e-16_ohm_m2": 50.1}, "structure": {"cell": {"a": 4.53, "c": 11.069}, "sites": [["Sc", "1a", 0, 0, 0], ["Sc", "1b", 0, 0, 0.5], ["Sc", "2d", "1/3", "2/3", 0.1722], ["Rh", "2c", 0, 0, 0.2467], ["Rh", "2d", "1/3", "2/3", 0.4183], ["Rh", "2d", "1/3", "2/3", 0.9196], ["In", "2d", "1/3", "2/3", 0.6673]], "relaxed_in": "r²SCAN", "starting_structure": "a calculated one from the Alexandria database"}, "ground_state": {"method": "r²SCAN", "program": "dft", "energy_above_hull_meV_per_atom": 8, "magnetic_order": "none"}, "notes_on_the_results": {"notes": ["The plasma frequency is 2.17 eV in the ab plane and 2.06 along c, with a root mean square of 2.13. On their own k-mesh, these sums have 0.18 states per eV and atom at the Fermi level.", "The resistivity times λ is 43.9 × 10⁻¹⁶ Ω m² in the ab plane and 50.1 along c, with a harmonic mean of 45.8."]}, "run_times": {"this_property": ["r²SCAN single point with band energies (12 atoms, 243 k-points, bands at 54 k-points): 21 s on 4 vCPUs (AMD EPYC).", "r²SCAN single point with band energies, 10 runs (12 atoms, 243 k-points): from 9 s (bands at 119 k-points) to 31 s (bands at 846 k-points) on 16 vCPUs (AMD EPYC), summing to 3.9 min.", "BoltzTraP2, band interpolation and Boltzmann transport, 5 runs (12 atoms, 5 bands): from 4 s (54 irreducible k-points) to 30 s (2,234 irreducible k-points) on 4 vCPUs (Intel Xeon), summing to 51 s.", "Together these used 66 vCPU-minutes."]}}